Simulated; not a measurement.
{"formula": "C4H17B11", "space_group": "P2_1/m", "property": "spin–orbit splittings at the band edges", "method": {"name": "r²SCAN with spin–orbit coupling", "program": "dft", "known_error": "In our tests on 11 semiconductors with no atom heavier than tellurium, r²SCAN's split-off energies were typically 5% under the measured ones (in Carrier and Wei, arXiv:cond-mat/0403409), while its gaps are usually too narrow, and its spin splittings have had only one test against measurement (Sakano et al., arXiv:1205.3005)."}, "notes": ["The bands, and so the gap, were made self-consistent with spin–orbit coupling, with no atom moved.", "The crystal has an inversion, which with time reversal keeps every level twofold, so no band's spins are split.", "Coordinates of k are in the reciprocal axes of the conventional cell.", "The remaining notes are on the crystal's structure and ground state.", "In a crystal of molecules, the gap in r²SCAN+rVV10 was typically 35 to 45% narrower than by G₀W₀ in our tests."], "structure": {"cell": {"a": 6.871, "b": 11.144, "c": 7.871, "beta": 115.11}, "sites": [["C", "4f", 0.1495, 0.1212, 0.2537], ["C", "4f", 0.2255, 0.1856, 0.4377], ["H", "2e", 0.013, 0.25, 0.8461], ["H", "2e", 0.513, 0.25, 0.1109], ["H", "2e", 0.608, 0.25, 0.5165], ["H", "4f", 0.0071, 0.6555, 0.8437], ["H", "4f", 0.0656, 0.6137, 0.4903], ["H", "4f", 0.2616, 0.1368, 0.1904], ["H", "4f", 0.137, 0.0253, 0.2719], ["H", "4f", 0.3016, 0.0298, 0.8947], ["H", "4f", 0.2805, 0.6181, 0.1188], ["H", "4f", 0.3782, 0.0049, 0.5698], ["B", "2e", 0.1527, 0.25, 0.7945], ["B", "2e", 0.4359, 0.25, 0.9437], ["B", "2e", 0.4918, 0.25, 0.5927], ["B", "4f", 0.1006, 0.1626, 0.5965], ["B", "4f", 0.312, 0.1195, 0.8176], ["B", "4f", 0.3546, 0.1027, 0.6168], ["B", "4f", 0.4449, 0.6722, 0.1834]], "relaxed_in": "r²SCAN+rVV10", "starting_structure": "a measured one from the Crystallography Open Database"}, "values": {"r²SCAN_gap_without_the_coupling_eV": 3.58, "r²SCAN_gap_with_the_coupling_eV": 3.58, "valence_top_at": "Γ", "conduction_bottom_at": "near k = (0.08, 0.04, −0.08)", "valence_spin_splitting_meV": 0, "valence_spin_splitting_coefficient_α_eV_Å": 0, "conduction_spin_splitting_meV": 0, "conduction_spin_splitting_coefficient_α_eV_Å": 0}, "ground_state": {"method": "r²SCAN+rVV10", "program": "dft", "energy_above_hull_meV_per_atom": 67, "magnetic_order": "none"}, "notes_on_the_results": {"notes": ["Without the coupling, neither edge is a threefold level that lies clear of the other bands, so no split-off energy is given.", "The remaining notes are on the crystal's structure and ground state.", "Its volume ends 9% smaller than in the measured structure from which it began. The calculation leaves out thermal and zero-point expansion."]}, "run_times": {"this_property": ["r²SCAN single point, 2 runs (64 atoms): 6 s (18 k-points) and 18 s (90 k-points) on 16 vCPUs (AMD EPYC).", "r²SCAN single point with band energies, 3 runs (64 atoms, 18 k-points): from 6 s (bands at 12 k-points) to 13 s (bands at 57 k-points) on 16 vCPUs (AMD EPYC), summing to 30 s.", "r²SCAN+SOC single point with band energies (64 atoms, 18 k-points, with a search for the band edges over many further k-points): 19 s on 16 vCPUs (AMD EPYC).", "Together these used 19 vCPU-minutes."]}}